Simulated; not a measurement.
{"formula": "NiIrGe2", "space_group": "Pmc2_1", "property": "Mössbauer parameters", "of": {"nucleus": "193Ir"}, "method": {"name": "r²SCAN", "program": "dft", "known_error": "These runs use's own PAW data, which differ from the ground state's."}, "notes": ["Spin–orbit coupling is left out, which can move the gradients at and beside Ir. In our tests it moved some heavy elements' by next to nothing, and Bi's in Bi₂Se₃ by over half.", "Where the asymmetry is near 1, the signs and Vzz's axis say little."], "caution": "The crystal's structure or ground state is in some doubt; see the notes after the results.", "structure": {"cell": {"a": 3.524, "b": 6.025, "c": 5.456}, "sites": [["Ni", "2a", 0, 0.0524, 0], ["Ir", "2b", 0.5, 0.4447, 0.0047], ["Ge", "2a", 0, 0.3217, 0.314], ["Ge", "2b", 0.5, 0.1581, 0.6904]], "relaxed_in": "r²SCAN", "starting_structure": "a calculated one from the Open Quantum Materials Database"}, "values": {"sites": {"Ir": {"isomer_shift_mm_per_s": -0.55, "quadrupole_splitting_mm_per_s": 2.31, "Vzz_1e21_V_per_m2": 13.5, "asymmetry": 0.82, "Vzz_axis": "along a"}}}, "ground_state": {"method": "r²SCAN", "program": "dft", "energy_above_hull_meV_per_atom": 27, "magnetic_order": "none"}, "notes_on_the_results": {"notes": ["The parameters are for atoms at rest. Velocities are for the γ ray of 73 keV. The splitting has the sign of eQVzz, for the ground level's tabulated quadrupole moment Q of +751 mb (Stone, IAEA, INDC(NDS)-0833, 2021).", "By Löwdin's projections in the DFT code, Ir's d orbitals hold 8.09 electrons, and dxy + dx²−y² − (dxz + dyz)/2 − dz² is −0.12, with z along the axis of Vzz. These counts move charge from anions to cations, so they compare only between sites with like neighbours, and to about 0.03 electron. A positive imbalance makes Vzz more positive, but uneven p orbitals, which aren't counted, often outweigh it.", "The isomer shift is against Ir metal, from the density at the nucleus by a straight line that is fitted to the measured shifts of 7 sites. So few sites make the known error itself unsure, and five of them are complex ions, which we calculated in salts of our own choice.", "The remaining notes are on the crystal's structure and ground state.", "The crystal lies 27 meV per atom above another structure of this formula, one from OQMD in space group Pmn2_1."]}, "run_times": {"this_property": ["r²SCAN single point with electric field gradients (8 atoms, 3,366 k-points): 2.2 min on 4 vCPUs (Intel Xeon).", "r²SCAN single point with electric field gradients on a coarser k-mesh as a check (8 atoms, 1,620 k-points): 1.8 min on 4 vCPUs (Intel Xeon).", "r²SCAN single point (8 atoms, 756 k-points): 95 s on 4 vCPUs (Intel Xeon).", "Together these used 23 vCPU-minutes."]}}